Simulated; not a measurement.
{"step": "Ir(EtCp)(chd)* + O* → Ir(cyclo[CH2CHCHCHCHCH])(EtCp)* + OH*", "covered_by": "O*, 8 in the cell, or 5.0 a nm²", "abbreviations": {"EtCp": "ethylcyclopentadienyl, C7H9", "chd": "1,3-cyclohexadiene, C6H8"}, "face": "Ir(111)", "about": "Part of a network of reactions for the thermal atomic layer deposition of Ir on itself. The slab was cut from the crystal at rev-vdW-DF2's lattice (a = 3.859 Å), and is 11.1 Å thick, with its lowest 67% of atoms held. In rev-vdW-DF2's tests of this slab with Cl, CO and an adatom, a finer k-mesh than the energies' moved an energy of adsorption by up to 0.02 eV (1.0%), a wider cell (where the site was the same) by 0.05 eV (2.3%), and more held layers by 0.06 eV (2.9%), where the percentages are of those energies' mean size.", "method": "Plane-wave PAW DFT in our DFT code. rev-vdW-DF2 made the structures and vibrations, from starts that learned potentials proposed, and r²SCAN+rVV10, optB88-vdW and RPBE are single points on those structures. optB88-vdW is close kin to rev-vdW-DF2, so their agreement shows little. RPBE has no dispersion, so it binds large fragments too weakly, to the slab and to each other. A star marks what is adsorbed. Energies are electronic, with no zero-point energy unless they say so. PET-MAD ran with D3 dispersion. The slab is Ir150, with its lowest 100 atoms held, in a cell of 1.61 nm² by 32.5 Å, with a dipole correction. Its k-mesh is 2×2 shifted for structures and 3×3 shifted for energies, which are extrapolated from a Gaussian smearing of 0.2 eV. Each energy had a search for lower electronic states. rev-vdW-DF2's also tested for a magnet, and the other methods have spin only where it found one. In a bond or a structure the slab's atoms are marked (s) and the layer's (l), and z is from the slab's highest atom under the layer alone. Atoms count as bonded within 1.22 times the sum of their covalent radii plus 0.1 Å, and hollows of different stacking aren't told apart. Wavenumbers are with the slab held still, so by the reduced mass the stretch of a bond to one of its atoms is too low, by up to about half where that atom is much the lighter. The layer is held still too, so the stretch of a heavy atom's bond to one of its light atoms can be several times too low. The layer's copies are spectators, and whatever the equation names is added to them. Every structure has that same count, which stay whole on the slab but are arranged anew, and its energy is taken against the layer alone, as its own search arranged it, which needn't be the lowest way. What is added can squeeze the spectators into the rest of a small cell, which can cost more than on a wide face at this coverage. Only a metal atom that is added, bare or in a complex, may bond to spectators, and not if one of its ligands is their like. Any other bond to one counts as another species, and so as another step. Whether such a layer would form, or last at a process's temperature, isn't tested here. Each reactant and product is at its lowest found, in a cell of its own with the whole layer. But Ir(EtCp)(chd)* was sought by landing the free molecule, so a lower form may lie behind a barrier. A path may pass through such a form, and the values still count from the given one.", "the_layer_alone_in_rev-vdW-DF2": {"copies_by_their_bonds": {"O to 3 Ir": 8}}, "search": "The learned potential PET-MAD began 18 scans and 40 guesses with the bonds half made, tried tops in 112 further arrangements of the spectators, and refined the lowest. A further search put DFT's top on the clean face among the spectators. DFT tried only the lowest few paths, and a lower one may exist. Moves between sites, of the spectators too, are taken to be faster than the step.", "known_errors": ["Against 15 barriers of small molecules on Ru, Rh, Ir and NiAl, derived from measurements (three are those of functionals that match molecular beams, one of them RPBE), the mean absolute error was 0.41 eV (46% of the mean size) in rev-vdW-DF2, 0.50 (55%) in r²SCAN+rVV10, 0.35 (39%) in optB88-vdW and 0.16 (18%) in RPBE. On average rev-vdW-DF2 put the 7 from the gas 0.56 eV (77%) too low, the 5 splittings on the surface 0.29 eV (31%) too low and the 3 recombinations 0.28 eV (22%) too high. In rev-vdW-DF2, 29 differences between them of over 0.2 eV (0.87 on average) were 58% off, and 86% had the right sign. So rev-vdW-DF2 missed our pass mark (0.2 eV and 25%, with differences under 50% off and 85% right in sign). RPBE met it. Trends between faces are barely tested. No measured case had a halogen, a precursor or a large ligand, or was on Mo or a silicide.", "In all 26 whole reactions that were checked against tabulated enthalpies (of metal halides, carbonyls and RuO₄), all four methods put the way from the gaseous precursor to the film too far uphill, by a mean 1.6 to 1.9 eV a molecule (47% to 57% of the mean size). Their spread doesn't show this error, and how it's shared among the steps is unknown.", "That check is of clean faces. Among spectators only two values were checked, water's binding among O on Ru and CO's barrier to burning among O on Rh (with 0.44 of a layer, against the measured 0.5), and the mean absolute error was 0.18 eV (20% of the mean size) in rev-vdW-DF2, 0.33 (37%) in r²SCAN+rVV10, 0.18 (21%) in optB88-vdW and 0.27 (30%) in RPBE. These are too few for a pass.", "A lower arrangement may exist. A fragment that is no step's reactant has seldom had such a start.", "Of 161 random states and tops on covered faces, a search twice as long from another seed found one lower by over 0.1 eV for 29 (18%), by 1.12 eV at most, and only a higher one for 25. It found one for 1 of the 2 that had none.", "In 14 random cases with no spin in the narrower cells, VASP's r²SCAN+rVV10 gave the saddles' heights over their two ends within 0.008 eV of this program's on average (1.0% of their mean size), and 0.04 eV at worst."], "outcome": "The top is a saddle that was converged on DFT's forces, with a negative curvature along its mode. DFT relaxations from its two sides gave the structures before and after it. Those could stop at 0.05 eV/Å, so either may be a shelf and no true minimum.", "top_above_the_reactants_eV": {"covered": {"rev-vdW-DF2": 1.15, "r²SCAN+rVV10": 1.28, "optB88-vdW": 1.13, "RPBE": 1.02, "range": "0.26 eV, 23% of their mean size (0.15 eV without RPBE)"}, "clean": {"rev-vdW-DF2": 1.29, "r²SCAN+rVV10": 1.52, "optB88-vdW": 1.26, "RPBE": 0.86}}, "rise_of_the_top_from_the_clean_face_eV": {"rev-vdW-DF2": 0.16, "r²SCAN+rVV10": 0.12, "optB88-vdW": 0.11, "RPBE": 0.19, "range": "0.08 eV, 55% of their mean size (0.05 eV without RPBE)", "signs": "agree"}, "rates": {"about": "By transition-state theory, at kT/h over the highest in free energy of the top and the two sides, with no tunnelling, diffusion or count of equivalent paths. Where two fragments meet, a constant is per site, and is to be multiplied by both coverages. The adsorbate's atoms vibrate harmonically on a rigid slab, with imaginary modes and those under 50 cm⁻¹ raised to that, which understates the entropy of what is loosely bound. They leave out the layer's own vibrations and the entropy of its arrangements. The products apart have no energy here, so no rise to them is counted.", "°C": [200, 300, 400], "forward": {"rev-vdW-DF2_zero_point_change_to_the_top_eV": -0.17, "rev-vdW-DF2_prefactor_over_the_top_at_300_°C_per_s": "7.3e+12", "log10_rate_constant_per_s": {"rev-vdW-DF2": [2.3, 4.2, 5.6], "r²SCAN+rVV10": [1.0, 3.1, 4.6], "optB88-vdW": [2.6, 4.5, 5.8], "RPBE": [3.7, 5.4, 6.6], "range": [2.7, 2.3, 2.0], "range_without_RPBE": [1.6, 1.4, 1.2]}}}, "in_rev-vdW-DF2": {"apart": {"Ir(EtCp)(chd)*": "C to 1 Ir", "O*": "O to 3 Ir"}, "along_the_path": {"before": {"eV_against_the_top_on_the_structures_mesh": -0.84, "parting_C27–H29_Å": 1.1, "forming_H29–O32_Å": 2.43, "bonded": "O to 3 Ir"}, "top": {"eV_against_the_top_on_the_structures_mesh": 0.0, "parting_C27–H29_Å": 1.36, "forming_H29–O32_Å": 1.22, "bonded": "O to 2 Ir"}, "after": {"eV_against_the_top_on_the_structures_mesh": -1.16, "parting_C27–H29_Å": 3.56, "forming_H29–O32_Å": 0.98, "bonded": "O to 2 Ir"}}, "at_the_top": {"bonds_to_the_slab_Å": {"O32–Ir(s)": [2.1, 2.11]}, "own_bonds_Å": {"C2–C6": 1.53, "Ir1–C9": 2.26, "C6–C9": 1.5, "Ir1–C10": 2.21, "C9–C10": 1.44, "Ir1–C12": 2.2, "C10–C12": 1.44, "Ir1–C14": 2.21, "C12–C14": 1.43, "Ir1–C16": 2.21, "C9–C16": 1.44, "C14–C16": 1.44, "Ir1–C18": 2.14, "Ir1–C20": 2.15, "C18–C20": 1.43, "Ir1–C22": 2.19, "C20–C22": 1.44, "C22–C24": 1.52, "C24–C27": 1.53, "C27–H29": 1.36, "Ir1–C30": 2.19, "C18–C30": 1.44, "C27–C30": 1.44, "H29–O32": 1.22}, "bader_charge_e": -0.02, "bader_charges_e": {"Ir1": 0.54, "C2": 0.03, "C6": 0.06, "C9": -0.05, "C10": -0.1, "C12": -0.1, "C14": -0.09, "C16": -0.1, "C18": -0.11, "C20": -0.08, "C22": -0.08, "C24": 0.07, "C27": -0.1, "C30": -0.11, "O32": -0.83}, "work_function_eV": {"the_layer_alone": 6.11, "with_it": 4.3}, "wavenumbers_cm-1": "1156i 17 22 27 41 50 59 73 88 109 132 148 210 216 230 251 291 328 339 363 369 393 408 430 468 527 555 565 579 594 617 627 764 801 811 819 825 838 845 864 872 886 889 896 906 943 970 975 985 1001 1017 1028 1041 1044 1053 1059 1094 1114 1120 1176 1191 1205 1213 1250 1272 1286 1299 1339 1354 1354 1367 1377 1384 1403 1418 1422 1438 1447 1448 1453 2896 2908 2941 2944 2982 2986 3002 3011 3018 3021 3059 3092 3127 3140 3148 3158", "to_the_nearest_spectators_Å": ["H8–O(l) 2.26", "H3–O(l) 2.74", "O32–O(l) 3.05"], "structure_Å": "Ir1 0.00 0.00 4.81; C2 3.51 1.39 4.13; H3 2.63 1.87 3.66; H4 4.39 1.64 3.52; H5 3.65 1.84 5.13; C6 3.34 -0.12 4.20; H7 4.25 -0.58 4.63; H8 3.24 -0.54 3.19; C9 2.17 -0.60 5.01; C10 1.67 -0.04 6.25; H11 2.06 0.84 6.75; C12 0.60 -0.87 6.73; H13 0.04 -0.72 7.65; C14 0.41 -1.94 5.79; H15 -0.33 -2.73 5.85; C16 1.36 -1.75 4.72; H17 1.46 -2.37 3.84; C18 -0.34 1.16 3.04; H19 0.49 1.35 2.35; C20 -0.56 1.98 4.19; H21 0.09 2.83 4.40; C22 -1.57 1.50 5.10; H23 -1.62 2.00 6.07; C24 -2.86 0.95 4.54; H25 -3.43 0.46 5.34; H26 -3.50 1.75 4.13; C27 -2.51 -0.08 3.46; H28 -2.92 -1.09 3.57; H29 -3.25 0.29 2.38; C30 -1.16 -0.02 2.94; H31 -0.84 -0.80 2.23; O32 -3.93 0.67 1.45; Ir(s) -2.85 1.62 -0.10; Ir(s) -4.18 -0.73 -0.10; O(l) 2.55 -1.47 1.25; O(l) 2.58 3.18 1.26; O(l) -6.97 0.79 1.22"}}, "notes": ["Some of the clean face's values are from a cell of another width."], "doubts": ["Some of these results are doubtful; see the notes after them."], "notes_on_the_results": {"doubts": ["In rev-vdW-DF2 1 of 5 starts of Ir(EtCp)(chd)* didn't stay as they were. The lowest of those became IrH(cyclo[CCHCH2CH2CHCH])(EtCp)*, 0.15 eV below the given state, which may be short-lived."]}, "run_times": ["a search for a fragment's layers with the learned potential PET-MAD (179 atoms): 2,130 s on 16 vCPUs (AMD EPYC).", "anneals by molecular dynamics, and relaxations with a learned potential, and not DFT (158 atoms): 141 s on one shared H100.", "relaxations with a learned potential, and not DFT (158 atoms): 1 s on one shared H100.", "rev-vdW-DF2 relaxation of a slab in our DFT code, 4 runs (158 atoms): 162 to 243 s each on 16 vCPUs (AMD EPYC).", "a run of our DFT code that needed more memory, 3 runs (158 to 190 atoms): 204 to 426 s each on 16 vCPUs (AMD EPYC, Intel Xeon).", "rev-vdW-DF2 single point on a slab in our DFT code, with a search for lower electronic states, 2 runs (158 atoms): 683 to 793 s each on 32 vCPUs (AMD EPYC).", "a search for a fragment's poses with the learned potential PET-MAD (181 atoms): 1,815 s on 16 vCPUs (AMD EPYC).", "a search for a step's saddles with the learned potential PET-MAD, 3 runs (182 to 190 atoms): 1,830 to 6,302 s each on 16 vCPUs (AMD EPYC, Intel Xeon).", "a search for a fragment's poses among spectators with the learned potential PET-MAD (189 atoms): 1,048 s on 16 vCPUs (AMD EPYC).", "rev-vdW-DF2 search for a saddle and its ends in our DFT code, with the learned potential PET-MAD choosing the steps, 3 runs (190 atoms): 3,204 to 11,641 s each on 16 vCPUs (AMD EPYC, Intel Xeon).", "r²SCAN+rVV10 single point on a slab in our DFT code, with a search for lower electronic states, 2 runs (158 to 190 atoms): 733 to 1,777 s each on 16 vCPUs (AMD EPYC, Intel Xeon).", "optB88-vdW single point on a slab in our DFT code, with a search for lower electronic states, 2 runs (158 to 190 atoms): 217 to 631 s each on 16 vCPUs (AMD EPYC, Intel Xeon).", "RPBE single point on a slab in our DFT code, with a search for lower electronic states, 2 runs (158 to 190 atoms): 166 to 513 s each on 16 vCPUs (AMD EPYC, Intel Xeon).", "rev-vdW-DF2 single point on a slab in our DFT code, with a search for lower electronic states (158 atoms): 92 s on 16 vCPUs (AMD EPYC).", "a run of our DFT code that needed more memory (190 atoms): 1,084 s on 32 vCPUs (AMD EPYC).", "rev-vdW-DF2 single point on a slab in our DFT code, with a search for lower electronic states (190 atoms): 2,988 s on 60 vCPUs (Intel Xeon).", "rev-vdW-DF2 force constants of an adsorbate by finite differences in our DFT code, 6 runs (190 atoms): 1,693 to 5,769 s each on 16 vCPUs (AMD EPYC, Intel Xeon)."]}